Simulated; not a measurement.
{"formula": "Hf2RhGa3", "space_group": "Cm", "property": "electric field gradients and quadrupole couplings", "method": {"name": "r²SCAN", "program": "dft", "known_error": "In our tests on 74 crystals, 83 quadrupole couplings of various elements lay typically 10% from the measured ones, and within 25% four times in five, though small ones can be far off."}, "notes": ["The gradients are for atoms at rest. Vzz is the tensor's principal value of largest size. A coupling is the size of eQVzz/h, for the isotope's tabulated quadrupole moment Q (Stone, IAEA, INDC(NDS)-0833, 2021). A site's number counts its element's sites in the structure's order.", "Spin–orbit coupling is left out, which can move the gradients at and beside Hf. In our tests it moved some heavy elements' by next to nothing, and Bi's in Bi₂Se₃ by over half."], "caution": "Some of these results are doubtful; see the notes after them.", "values": {"sites": {"Hf1": {"Vzz_1e21_V_per_m2": -18.5, "asymmetry": 0.23, "isotope": "177Hf", "quadrupole_coupling_size_MHz": 1505, "highest_NQR_line_MHz": 321}, "Hf2": {"Vzz_1e21_V_per_m2": -21.0, "asymmetry": 0.38, "isotope": "177Hf", "quadrupole_coupling_size_MHz": 1711, "highest_NQR_line_MHz": 361}, "Rh": {"Vzz_1e21_V_per_m2": 4.8, "asymmetry": 0.82}, "Ga1": {"Vzz_1e21_V_per_m2": -2.62, "asymmetry": 0.54, "Vzz_axis": "at 62° to its shortest bond (to Ga)", "isotope": "69Ga", "quadrupole_coupling_size_MHz": 10.8, "highest_NQR_line_MHz": 5.67}, "Ga2": {"Vzz_1e21_V_per_m2": -5.45, "asymmetry": 0.41, "Vzz_axis": "at 24° to its shortest bond (to Rh)", "isotope": "69Ga", "quadrupole_coupling_size_MHz": 22.5, "highest_NQR_line_MHz": 11.6}, "Ga3": {"Vzz_1e21_V_per_m2": -8.98, "asymmetry": 0.96, "Vzz_axis": "along b", "isotope": "69Ga", "quadrupole_coupling_size_MHz": 37.1, "highest_NQR_line_MHz": 21.3}}}, "structure": {"cell": {"a": 9.752, "b": 4.278, "c": 6.367, "beta": 130.38}, "sites": [["Hf", "2a", 0, 0, 0], ["Hf", "2a", 0.0692, 0, 0.5717], ["Rh", "2a", 0.3646, 0, 0.5754], ["Ga", "2a", 0.3671, 0, 0.1714], ["Ga", "2a", 0.6901, 0, 0.9616], ["Ga", "2a", 0.7003, 0, 0.4136]], "relaxed_in": "r²SCAN", "starting_structure": "a guess, made by putting other elements into a known structure and scaling its cell"}, "ground_state": {"method": "r²SCAN", "program": "dft", "energy_above_hull_meV_per_atom": 62, "magnetic_order": "none"}, "notes_on_the_results": {"notes": ["By Löwdin's projections, Ga1's p orbital along the axis of Vzz holds 0.85 electrons, and the two across it 0.79 each on average; Ga2's p orbital along the axis of Vzz holds 0.87 electrons, and the two across it 0.77 each on average; Ga3's p orbital along the axis of Vzz holds 0.92 electrons, and the two across it 0.76 each on average. These counts move charge from anions to cations, so they compare only between sites with like neighbours, and to about 0.03 electron. In our tests an imbalance of under 0.2 electron followed the gradient poorly.", "At Hf1, Hf2 and Rh, a coarser mesh of k-points may change the gradient by up to a quarter, or by 0.04 × 10²¹ V/m² where it is small.", "Where the asymmetry is near 1, Vzz's sign and axis say little."]}, "run_times": {"this_property": ["r²SCAN single point with electric field gradients, 2 runs (6 atoms): 29 s (2,112 k-points) and 48 s (4,160 k-points) on 16 vCPUs (AMD EPYC).", "r²SCAN single point (6 atoms, 864 k-points): 1.8 min on 4 vCPUs (Intel Xeon).", "Together these used 28 vCPU-minutes."]}}